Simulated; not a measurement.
{"formula": "Zr3SbN", "space_group": "Cmcm", "property": "optical response and colour of a metal", "method": {"name": "r²SCAN", "program": "dft", "known_error": "In our tests on 21 metals, its reflectance near 633 nm missed the measured one by 4 percentage points in the median, but by 19 to 28 in copper, TiN and AuAl₂, and in an earlier test by 38 in VN."}, "notes": ["The spectrum is that of independent particles, without local fields or spin–orbit coupling. The free electrons' damping isn't calculated, but taken as 0.1 eV. The transitions between bands are smeared by 0.1 eV, and their lifetimes, which would smooth peaks and dips, are left out.", "A reflectance is a flat surface's at normal incidence, and the colour is that of its mirror reflection in daylight. They and ε are means over polarisations. The film is free-standing and has that mean ε, and the sunlight is AM1.5G. The sphere is far smaller than the wavelength, and a value for a range is a mean over photon energy.", "The lowest plasmon is taken as the first energy at which ε₁ rises through zero with an ε₂ under 2, or under 5 if that zero is sharp. The strongest peak of energy loss can lie far higher. Over 8 eV ε₁ often grazes zero, so the plasmon can be many eV wide, and another zero could have counted. Its energy hasn't been tested against measurement."], "structure": {"cell": {"a": 3.566, "b": 11.612, "c": 8.803}, "sites": [["Zr", "4c", 0, 0.0471, 0.25], ["Zr", "8f", 0, 0.3752, 0.0472], ["Sb", "4c", 0, 0.746, 0.25], ["N", "4a", 0, 0, 0]], "relaxed_in": "r²SCAN", "starting_structure": "a calculated one from the Alexandria database"}, "values": {"unscreened_plasma_energy_of_free_electrons_eV": 2.83, "least_unscreened_plasma_energy_over_polarisations_eV": 2.16, "polarisation_of_plasmon_and_onset": "along c", "lowest_plasmon_eV": 17.67, "interband_onset_eV": null, "reflectance_percent": {"450 nm": 44, "550 nm": 52, "633 nm": 56, "650 nm": 57}, "permittivity_at_633_nm": {"ε1": -2.7, "ε2": 20}, "interband_ε2": {"0.5 eV": 58, "0.75 eV": 44, "1 eV": 33, "1.25 eV": 27, "1.5 eV": 29, "2 eV": 19, "3 eV": 11, "5 eV": 9.2}, "plasmonic_quality_−ε1/ε2_at_633_nm": 0.14, "colour_CIELAB": {"L*": 77, "a*": 0, "b*": 8, "C*": 8}, "sunlight_absorbed_by_an_opaque_piece_percent": 45, "daylight_through_a_10_nm_film_percent": 28, "width_of_hyperbolic_range_eV": 0.0, "absorption_of_a_small_sphere_in_water_um2_per_um3": {"400 to 700 nm": 18, "700 to 1350 nm": 4.8}, "mean_interband_ε2_from_800_to_2500_nm": 36}, "ground_state": {"method": "r²SCAN", "program": "dft", "energy_above_hull_meV_per_atom": 5, "magnetic_order": "none"}, "notes_on_the_results": {"notes": ["The free electrons' plasma energy is 2.83 eV (3.0 along a, 2.2 along b and 3.2 along c). The plasmon is given for light polarised along c, where the crystal conducts best. That polarisation's ε₁ first rises through zero at 0.83 eV, but with an ε₂ of 32 that is too damped to count as a plasmon. The lowest zero that is sharp, or has little loss, is the plasmon at 17.67 eV.", "For light polarised along c, the ε₂ of the transitions between bands is already over 1 at 0.3 eV, the lowest energy that is looked at, so no onset is given. A clear window, in which it stays under 1 just above the plasmon, is looked for only where the plasmon lies under 5 eV.", "At 633 nm, depending on the polarisation, it reflects 55% along a, 53% along b and 59% along c, a contrast of 7 points by the unrounded values.", "The absorption of a small sphere of it in water has no strong, clear peak between 0.5 and 5 eV, but rises to 44 μm² per μm³ by 5 eV. The sphere's plasmon needs ε₁ near −3.5 and a small ε₂.", "From 5.14 eV to 7.47 eV, ε₁ is negative for one polarisation and positive for another, and that is the widest of several such stretches. But to count as hyperbolic it has to be larger in size than ε₂ in both, and no such range is 0.05 eV wide. Within that stretch it comes nearest at 6.68 eV, where ε is 1.2 + 7.4i along a, −1.2 + 6.7i along b and −1.1 + 7.4i along c."]}, "run_times": {"this_property": ["r²SCAN single point with independent-particle optics (10 atoms, 320 k-points, 160-point k-mesh for the optics, 142 bands, k·p interpolation between the k-points): 2.0 min on 4 vCPUs (AMD EPYC)."]}}